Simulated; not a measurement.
{"formula": "C7H16AgN3O4", "space_group": "P-1", "property": "orbital make-up of the electronic states", "method": {"name": "r²SCAN+rVV10, with Löwdin's projections of the states", "program": "our DFT code", "known_error": "In our tests on 61 crystals, our DFT code and VASP agreed within 0.05 eV on a centre and 1 point on a share nine times in ten, but another choice of orbitals often changes a share by 10 to 60% of itself, and typically moves a centre by 0.1 eV, or by 0.3 for an early metal's d and 0.7 for a metal's p."}, "notes": ["Our DFT code projects the states on free atoms' orbitals, made orthogonal by Löwdin's method, and our own script averages over energy, so counts and shares are approximate.", "A shell's centre is the mean energy of the middle 80% of its filled states, over all its element's atoms, and its marks are the means around their 10% and 90% points. Its count includes its share of the bonds, so a formally empty shell has one too.", "Energies are from the valence-band top, and states are counted down to −12 eV. A shell may have gaps between its marks, so its centre is a mean and needn't be a level. Weight in a distant band can pull a mark far out, and the centre too.", "The shares of the highest filled and the lowest empty state are means over any states that are degenerate with them. Those within 0.3 eV can differ, since a flatter band nearby can outweigh that state.", "The rest of the states lies in shells that aren't named, such as most elements' outer s, or in no orbital, as between the atoms. Most metals' empty p shells aren't projected on, so their neighbours' counts and shares take in part of that weight.", "The remaining notes are on the crystal's structure and ground state.", "r²SCAN+rVV10 puts Cu's and Ag's filled d levels too high, so such a compound's gap is typically 0.6 to 1.1 eV too narrow, and can close."], "caution": "Some of these results are doubtful; see the notes after them.", "structure": {"cell": {"a": 7.242, "b": 8.474, "c": 8.77, "alpha": 110.83, "beta": 99.31, "gamma": 92.28}, "sites": [["Ag", "2i", 0.2491, 0.457, 0.2173], ["C", "2i", 0.0127, 0.2518, 0.8138], ["C", "2i", 0.0401, 0.7609, 0.3658], ["C", "2i", 0.1018, 0.3466, 0.5917], ["C", "2i", 0.2136, 0.211, 0.852], ["C", "2i", 0.3053, 0.3167, 0.6408], ["C", "2i", 0.3339, 0.1217, 0.3746], ["C", "2i", 0.3494, 0.3328, 0.821], ["O", "2i", 0.0797, 0.8293, 0.8322], ["O", "2i", 0.3297, 0.7225, 0.7473], ["O", "2i", 0.3388, 0.8623, 0.0096], ["O", "2i", 0.351, 0.1519, 0.5464], ["N", "2i", 0.2284, 0.7023, 0.3961], ["N", "2i", 0.2488, 0.8049, 0.8633], ["N", "2i", 0.2614, 0.2208, 0.0258], ["H", "2i", 0.0036, 0.3835, 0.8956], ["H", "2i", 0.047, 0.894, 0.4482], ["H", "2i", 0.0863, 0.8292, 0.1571], ["H", "2i", 0.0675, 0.3262, 0.4595], ["H", "2i", 0.0897, 0.481, 0.6602], ["H", "2i", 0.1721, 0.1333, 0.0406], ["H", "2i", 0.1868, 0.0958, 0.3112], ["H", "2i", 0.2264, 0.0812, 0.7698], ["H", "2i", 0.2544, 0.7038, 0.5153], ["H", "2i", 0.331, 0.7866, 0.3927], ["H", "2i", 0.3362, 0.4636, 0.9006], ["H", "2i", 0.3945, 0.1861, 0.0445], ["H", "2i", 0.4097, 0.013, 0.3211], ["H", "2i", 0.3968, 0.4123, 0.6213], ["H", "2i", 0.3986, 0.2313, 0.356], ["H", "2i", 0.4943, 0.3065, 0.8526]], "relaxed_in": "r²SCAN+rVV10", "starting_structure": "a measured one from the Crystallography Open Database"}, "values": {"filled_shells": {"Ag 4d": {"electrons_per_atom": 9.8, "centre_eV": -2.02, "lower_mark_eV": -3.5, "upper_mark_eV": -1.1}, "C 2p": {"electrons_per_atom": 2.9, "centre_eV": -4.87, "lower_mark_eV": -8.7, "upper_mark_eV": -2.1}, "O 2p": {"electrons_per_atom": 4.5, "centre_eV": -3.17, "lower_mark_eV": -8.2, "upper_mark_eV": -0.3}, "N 2p": {"electrons_per_atom": 3.3, "centre_eV": -5.79, "lower_mark_eV": -8.4, "upper_mark_eV": -1.5}, "H 1s": {"electrons_per_atom": 0.7, "centre_eV": -5.35, "lower_mark_eV": -10.1, "upper_mark_eV": -1.9}}, "shares_within_0.3_eV_of_the_valence_band_top_percent": {"O 2p": 59, "Ag 4d": 16, "N 2p": 9, "C 2p": 3, "H 1s": 2, "the rest": 10}, "shares_within_0.3_eV_of_the_conduction_band_bottom_percent": {"O 2p": 54, "N 2p": 37, "H 1s": 2, "C 2p": 1, "the rest": 6}, "shares_of_the_highest_filled_state_percent": {"O 2p": 55, "Ag 4d": 17, "N 2p": 11, "C 2p": 3, "H 1s": 2, "the rest": 11}, "shares_of_the_lowest_empty_state_percent": {"O 2p": 53, "N 2p": 37, "H 1s": 3, "C 2p": 1, "the rest": 7}}, "ground_state": {"method": "r²SCAN+rVV10", "program": "our DFT code", "energy_above_hull_meV_per_atom": 281, "magnetic_order": "none"}, "notes_on_the_results": {"notes": ["What a shell has below the lowest energy that is counted, as in the 2s bands of N, O and F, is left out, so its count can be short. That limit may run through a band here, so the marks and centres of H 1s may depend on it.", "The remaining notes are on the crystal's structure and ground state.", "Its volume ends 6% smaller than in the measured structure from which it began. The calculation leaves out thermal and zero-point expansion."]}, "run_times": {"this_property": ["Our DFT code, r²SCAN+rVV10 single point with density of states (62 atoms, 48 k-points, 392-point k-mesh for the density of states): 2.1 min on 16 vCPUs (AMD EPYC)."]}}